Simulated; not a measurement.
{"formula": "Ta2NiS6", "space_group": "C2/m", "property": "optical response and colour of a metal", "method": {"name": "r²SCAN+rVV10", "program": "dft", "known_error": "In our tests on 21 metals, its reflectance near 633 nm missed the measured one by 4 percentage points in the median, but by 19 to 28 in copper, TiN and AuAl₂, and in an earlier test by 38 in VN."}, "notes": ["The spectrum is that of independent particles, without local fields or spin–orbit coupling. The free electrons' damping isn't calculated, but taken as 0.1 eV. The transitions between bands are smeared by 0.1 eV, and their lifetimes, which would smooth peaks and dips, are left out.", "A reflectance is a flat surface's at normal incidence, and the colour is that of its mirror reflection in daylight. They and ε are means over polarisations. The film is free-standing and has that mean ε, and the sunlight is AM1.5G. The sphere is far smaller than the wavelength, and a value for a range is a mean over photon energy.", "Local fields would change ε most for light polarised perpendicular to its layers."], "caution": "Some of these results are doubtful; see the notes after them.", "structure": {"cell": {"a": 11.937, "b": 3.279, "c": 9.891, "beta": 117.78}, "sites": [["Ni", "2a", 0, 0, 0], ["Ta", "4i", 0.3177, 0, 0.71], ["S", "4i", 0.0077, 0, 0.2266], ["S", "4i", 0.2069, 0, 0.1184], ["S", "4i", 0.3412, 0, 0.4616]], "relaxed_in": "r²SCAN+rVV10", "starting_structure": "a calculated one, made by putting other elements into a structure from the Materials Project or the Crystallography Open Database and relaxing it with the learned potential PET-OMat"}, "values": {"unscreened_plasma_energy_of_free_electrons_eV": null, "polarisation_of_plasmon_and_onset": "none, as they are those of the mean ε", "lowest_plasmon_eV": null, "interband_onset_eV": null, "reflectance_percent": {"450 nm": 34, "550 nm": 33, "633 nm": 32, "650 nm": 32}, "permittivity_at_633_nm": {"ε1": 11, "ε2": 5.8}, "interband_ε2": {"0.5 eV": 6.1, "0.75 eV": 8.8, "1 eV": 3.5, "1.25 eV": 3.8, "1.5 eV": 4.4, "2 eV": 6.0, "3 eV": 9.4, "5 eV": 9.4}, "colour_CIELAB": {"L*": 64, "a*": 0, "b*": -1, "C*": 1}, "sunlight_absorbed_by_an_opaque_piece_percent": 67, "daylight_through_a_10_nm_film_percent": 45, "width_of_hyperbolic_range_eV": 0.0, "absorption_of_a_small_sphere_in_water_um2_per_um3": {"400 to 700 nm": 8.2, "700 to 1350 nm": 3.9}, "mean_interband_ε2_from_800_to_2500_nm": 5.1}, "ground_state": {"method": "r²SCAN+rVV10", "program": "dft", "energy_above_hull_meV_per_atom": 0, "magnetic_order": "none"}, "notes_on_the_results": {"notes": ["In this method it is a semimetal, whose few free carriers depend on how the Fermi level is smeared. Their plasma energy comes out about 1.4 eV (2.3 along b, 0.8 at 39° from c and 0.2 at 11° from a), which is too rough to count as a value, and the plasmon gets none either.", "Up to 8 eV, the mean ε₂ of the transitions between bands has local peaks of 9.2 at 0.7 eV, 9.2 at 3.0 eV and 11 at 5.5 eV. It is already over 1 at 0.3 eV, the lowest energy that is looked at, so no onset is given.", "At 633 nm, depending on the polarisation, the reflectance runs from 29 to 39%, a contrast of 10 points.", "Between 0.5 and 5 eV, a small sphere of it in water absorbs with its most prominent peak at 3.60 eV, where its cross-section for each volume is 20 μm² per μm³ and ε is 2.8 + 8.0i for the polarisation that absorbs most. By 5 eV that cross-section has risen further, to 30. The sphere's plasmon needs ε₁ near −3.5 and a small ε₂.", "From 6.29 eV to 8 eV, the highest that is looked at, ε₁ is negative for one polarisation and positive for another, and that is the widest of several such stretches. But to count as hyperbolic it has to be larger in size than ε₂ in both, and no such range is 0.05 eV wide. Within that stretch it comes nearest at 7.99 eV, where ε is −1.9 + 5.2i along b and 1.9 + 5.3i at 10° from a."]}, "run_times": {"this_property": ["r²SCAN+rVV10 single point with independent-particle optics (9 atoms, 400 k-points, 106 bands, k·p interpolation between the k-points): 27 s on 16 vCPUs (AMD EPYC)."]}}